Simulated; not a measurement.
{"material": "amorphous Ge₂₉Sb₁₉Se₂₉Te₂₃", "nominal_atomic_percent": {"Ge": 29.0, "Sb": 19.0, "Se": 29.0, "Te": 23.0}, "how_its_cells_were_made": "A learned potential (a NEP) cooled 6 melts of about 100 atoms (starting temperature 1200 K) at 0.7 to 2.1 K/ps, under 0.3 GPa, and another, PET-MAD, annealed them. VASP, in r²SCAN+rVV10 without spin, then relaxed each glass's atoms and volume at 0 K. The melts were cooled under a load, which was chosen to bring six trial glasses near their measured densities. So fast a quench leaves more disorder than a real glass has, and the composition may really crystallise or unmix.", "cell": "Number 3 of 6. One cell's values scatter about the glass's.", "atoms_in_the_cell": {"Ge": 28, "Sb": 18, "Se": 28, "Te": 22}, "structure": {"method": "A learned potential's quench, last relaxed in r²SCAN+rVV10 by our DFT code.", "cubic_cell_side_angstrom": 14.344, "positions_angstrom": {"Ge": [[4.71, 3.75, 13.56], [7.85, 8.35, 4.2], [7.72, 9.45, 8.0], [12.04, 2.06, 4.86], [6.51, 9.02, 11.4], [4.42, 10.18, 0.54], [7.34, 13.12, 0.25], [7.95, 12.04, 11.26], [7.28, 6.04, 6.46], [0.78, 9.13, 9.94], [13.59, 8.5, 11.79], [1.73, 6.08, 4.12], [2.37, 1.27, 12.03], [14.23, 6.0, 8.38], [7.35, 7.07, 10.19], [12.61, 0.49, 11.4], [6.12, 0.84, 1.01], [11.03, 12.09, 14.05], [3.23, 2.83, 0.99], [9.44, 12.02, 3.42], [8.36, 12.23, 5.65], [3.02, 0.16, 3.82], [3.66, 2.54, 3.42], [0.99, 8.47, 4.66], [0.58, 4.9, 0.0], [5.78, 5.99, 13.41], [0.93, 1.73, 6.28], [3.27, 10.68, 3.87]], "Sb": [[0.77, 11.22, 2.97], [10.23, 8.83, 1.68], [10.47, 5.06, 13.76], [5.85, 0.08, 7.78], [13.31, 10.28, 8.27], [0.08, 8.34, 0.01], [10.29, 8.21, 12.36], [7.93, 3.44, 6.37], [12.94, 5.99, 11.12], [8.6, 4.96, 1.69], [3.66, 4.54, 5.33], [11.68, 2.51, 14.21], [0.83, 12.22, 7.11], [13.51, 0.28, 7.71], [0.12, 2.52, 3.79], [1.46, 12.71, 9.92], [9.64, 1.15, 1.42], [9.95, 14.22, 8.28]], "Se": [[2.62, 10.49, 10.6], [13.93, 5.01, 4.35], [8.14, 9.61, 13.01], [6.94, 6.85, 0.93], [1.01, 5.67, 12.12], [10.87, 2.06, 11.82], [9.11, 7.56, 6.27], [12.68, 9.79, 1.25], [1.0, 2.55, 0.15], [10.21, 2.75, 3.57], [11.94, 14.15, 5.56], [11.59, 13.08, 10.17], [2.88, 0.28, 6.21], [9.24, 13.9, 13.37], [4.29, 8.91, 2.64], [3.7, 3.33, 11.49], [7.37, 5.27, 11.71], [10.11, 6.62, 3.08], [10.6, 10.01, 4.0], [11.81, 10.16, 11.61], [7.97, 0.19, 5.95], [6.13, 10.8, 9.85], [0.96, 13.87, 2.84], [7.84, 11.29, 1.78], [6.22, 6.41, 4.4], [3.84, 0.51, 0.4], [1.88, 7.23, 9.07], [5.99, 12.38, 12.83]], "Te": [[1.98, 3.76, 7.51], [0.2, 1.92, 10.35], [12.68, 5.84, 1.05], [7.08, 2.52, 13.59], [2.46, 6.03, 1.49], [7.65, 0.21, 10.01], [4.34, 8.13, 12.67], [9.9, 3.17, 8.41], [9.88, 7.48, 9.65], [12.11, 3.82, 6.87], [13.29, 13.62, 13.58], [6.25, 2.18, 3.28], [1.7, 10.88, 0.25], [6.41, 10.51, 5.82], [13.33, 8.09, 6.5], [2.96, 9.43, 6.18], [4.87, 12.73, 3.45], [11.36, 13.39, 2.23], [3.82, 14.17, 10.13], [5.7, 2.92, 7.95], [9.91, 11.34, 7.56], [5.61, 7.01, 8.26]]}}, "density": {"method": "The volume that VASP's r²SCAN+rVV10 gave after the learned potential's quench.", "known_error": "It was about 4% under the measured density in 32 chalcogenide glasses and films.", "g_per_cm3": 5.2}, "thermal_conductivity": {"method": "Calculated by the harmonic theory of Allen and Feldman, in r²SCAN+rVV10 without spin, by our plane-wave PAW DFT code. That relaxed the cell's atoms again at its volume, to 0.003 eV/Å, and found its force constants by perturbation theory, at 300 eV and Γ. They were interpolated to 4×4×4 wavevectors, with the long-ranged forces of the Born charges. A mode's diffusivity sums its couplings to the others by the heat flux, and we gave that sum's delta function a Gaussian's standard deviation of 0.35 meV, which is four spacings of the lower half of the modes. The modes have Bose–Einstein statistics, and the structure is frozen at every temperature. Anharmonicity, the long free paths of sound waves, any electrons' heat and a film's interfaces are left out.", "known_error": "It usually reads low, and it failed its check on changes. For about 35 chalcogenide glasses and films at room temperature, it gave a median of about 0.75 of the measured value, and 0.6 to 1.15 for eight in ten. Most bulk selenides read about 0.7, as did Ge₂Sb₂Te₅, the best-measured film, while one laboratory's films and two Te-rich glasses mostly read high. It followed the changes among bulk Ge–Ga–Se glasses, but among like tellurides it did worse than assuming none. Other temperatures are unchecked, and many such glasses soften or crystallise below 600 K.", "at_300_k_w_per_m_k": 0.16, "along_x_y_and_z_at_300_k_w_per_m_k": [0.136, 0.18, 0.164], "by_temperature_w_per_m_k": {"100 K": 0.148, "150 K": 0.155, "200 K": 0.158, "250 K": 0.159, "300 K": 0.16, "400 K": 0.161, "500 K": 0.161, "600 K": 0.161}}, "dielectric_response": {"method": "Perturbation theory in r²SCAN+rVV10 by our DFT code, on one shifted k-point, with the ions' part from the harmonic modes at Γ. One soft mode can dominate that part in a cell.", "known_error": "These weren't checked against measurements, and defect levels in a quenched cell's gap can inflate them. In 99 chalcogenide cells the electronic constant was a median 6% above that of a method in VASP, and the static one 9%. In this cell, the program warned that the k-points may be too few for this response.", "electronic_dielectric_constant": 13.4, "static_dielectric_constant": 24.4, "mean_born_charges_e": {"Ge": 2.14, "Sb": 1.85, "Se": -2.2, "Te": -1.43}}, "notes_on_the_results": {"remarks": ["1 of the 6 melts showed Bragg peaks at first, and ended amorphous only when cooled again, faster."]}, "run_times": ["r²SCAN+rVV10 relaxation, perturbation theory with a field and Allen–Feldman sums in our DFT code (96 atoms): 1,035 s on 16 vCPUs (AMD EPYC)."]}